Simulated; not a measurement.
{"fragment": "CH2CN", "formula": "C2H2N", "face": "δ-Ni₂Si(100)", "about": "Part of a network of reactions for the thermal atomic layer deposition of Ni2Si on itself. The slab was cut from the crystal at rev-vdW-DF2's lattice (a = 5.016, b = 3.715, c = 7.040 Å), and is 6.9 Å thick, with its lowest 44% of atoms held and Ni outermost. In rev-vdW-DF2 it had the lowest surface energy, by only 1 to 3%, of 57 endings of 9 low-index faces that aren't polar, each in its smallest cell, at chemical potentials midway between those of the film's equilibria with its two neighbouring solids. In rev-vdW-DF2's tests of this slab with Cl, CO and an adatom, a finer k-mesh than the energies' moved an energy of adsorption by up to 0.007 eV (0.5%), a wider cell (where the site was the same) by 0.009 eV (0.7%), and more held layers by 0.07 eV (5.0%), where the percentages are of those energies' mean size. The film is taken to be this form of the crystal, though it may grow in another, or be amorphous.", "method": "Plane-wave PAW DFT. rev-vdW-DF2 made the structures and vibrations, from starts that learned potentials proposed, and r²SCAN+rVV10, optB88-vdW and RPBE are single points on those structures. optB88-vdW is close kin to rev-vdW-DF2, so their agreement shows little, and RPBE has no dispersion, so it binds large fragments too weakly. A star marks what is adsorbed. Each fragment is alone in its cell on a clean face, where a film that grows is crowded and rough. Energies are electronic, with no zero-point energy unless they say so. The slab is Ni48Si24, with its lowest 32 atoms held, in a cell of 1.05 nm² by 22.5 Å, with a dipole correction. Its k-mesh is 2×2 shifted for structures and 3×3 for energies, which are extrapolated from a Gaussian smearing of 0.2 eV. Each energy had a search for lower electronic states. rev-vdW-DF2's also tested for a magnet, and the other methods have spin only where it found one. Free molecules and solids were relaxed in rev-vdW-DF2 too, in cells and meshes of their own, and each method has one cutoff for them and the slab. Atoms count as bonded within 1.22 times the sum of their covalent radii plus 0.1 Å, and hollows of different stacking aren't told apart. Wavenumbers are with the slab held still, so by the reduced mass the stretch of a bond to one of its atoms is too low, by up to about half where that atom is much the lighter.", "search": "The learned potential PET-MAD relaxed 112 starts, which were made by docking it at random sites. It then tried 64 changes to the lowest. Another learned potential relaxed 144 more starts. DFT relaxed 4 of the proposed structures.", "known_errors": ["Against 9 binding energies of H, O and small molecules on Ru, Rh and Ir, derived from measurements, the mean absolute error was 0.33 eV (29% of the mean size) in rev-vdW-DF2, 0.49 (43%) in r²SCAN+rVV10, 0.33 (29%) in optB88-vdW and 0.29 (25%) in RPBE. In rev-vdW-DF2, all of them were too strong. RPBE's error is mostly that of NH₃ and two alkanes, which it binds too weakly or not at all. In rev-vdW-DF2, 7 differences between them of over 0.2 eV (0.61 on average) were 25% off, and 100% had the right sign. So rev-vdW-DF2 missed our pass mark (0.2 eV and 25%, with differences under 50% off and 85% right in sign). Trends between faces are barely tested. No measured case had a halogen, a precursor or a large ligand, or was on Mo or a compound.", "A random 75 early fragments were searched again, about three times as hard and from another seed. In rev-vdW-DF2 that found a state over 0.1 eV lower (3% of a mean formation energy) in 6 of them, by at most 0.8 eV. The larger ones among them had had about 50 to 65 starts on PET-MAD, where later ones have 112."], "formation_energy_eV": {"reaction": "2 CH4(g) + NH3(g) → CH2CN* + 4.5 H2(g)", "rev-vdW-DF2": 2.59, "r²SCAN+rVV10": 2.85, "optB88-vdW": 2.49, "RPBE": 3.36, "range": "0.87 eV, 31% of their mean size (0.36 eV without RPBE)", "signs": "agree"}, "in_rev-vdW-DF2": {"bonded": "C to 1 Ni; N to 1 Ni", "bonds_to_the_slab_Å": {"C1–Ni(s)": [2.04], "N5–Ni(s)": [1.92]}, "own_bonds_Å": {"C1–H2": 1.1, "C1–H3": 1.1, "C1–C4": 1.4, "C4–N5": 1.18}, "bader_charge_e": -0.41, "bader_charges_e": {"C1": -0.08, "H2": 0.06, "H3": 0.06, "C4": 0.8, "N5": -1.25}, "work_function_eV": {"clean": 4.95, "with_it": 4.9}, "d_band_centre_of_the_bonded_atoms_when_clean_eV": -1.33, "largest_move_of_a_slab_atom_Å": 0.21, "wavenumbers_cm-1": "87 116 141 312 358 376 502 593 873 1006 1039 1385 2075 2989 3052", "poses_and_their_eV_above_it_on_the_structures_mesh": [["C to 1 Ni; N to 1 Ni", 0.0], ["C to 1 Ni (×2); N to 1 Ni and 1 Si", 0.26], ["C to 1 Ni (×2); N to 2 Ni", 0.33]], "structure_Å": "C1 0.00 0.00 2.10; H2 0.37 0.93 2.56; H3 -0.96 -0.32 2.53; C4 0.97 -1.01 2.04; N5 1.80 -1.83 1.84; Ni(s) -0.21 0.25 0.10; Ni(s) 2.44 -2.30 0.09"}, "run_times": ["a search for a fragment's poses with the learned potential PET-MAD (77 atoms): 372 s on 16 vCPUs (Intel Xeon).", "relaxations with a learned potential, and not DFT (77 atoms): 27 s on one shared H100.", "rev-vdW-DF2 relaxation of a slab, 5 runs (72 to 77 atoms): 23 to 182 s each on 16 vCPUs (AMD EPYC, Intel Xeon).", "rev-vdW-DF2 single point on a slab, with a search for lower electronic states, 3 runs (72 to 77 atoms): 21 to 529 s each on 16 vCPUs (AMD EPYC, Intel Xeon).", "r²SCAN+rVV10 single point on a slab, with a search for lower electronic states, 2 runs (72 to 77 atoms): 89 to 126 s each on 16 vCPUs (AMD EPYC).", "optB88-vdW single point on a slab, with a search for lower electronic states, 2 runs (72 to 77 atoms): 32 to 147 s each on 16 vCPUs (AMD EPYC, Intel Xeon).", "RPBE single point on a slab, with a search for lower electronic states, 2 runs (72 to 77 atoms): 26 to 177 s each on 16 vCPUs (AMD EPYC, Intel Xeon).", "rev-vdW-DF2 force constants of an adsorbate by finite differences in the DFT code (77 atoms): 576 s on 16 vCPUs (Intel Xeon)."]}